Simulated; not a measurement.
{"film": "amorphous InGaZnO₄ of low density (5.53 g/cm³)", "defect": "one added H", "method": "Plane-wave PAW DFT in VASP 6.6.1, with the potentials In_d, Ga_d_GW, Zn, O and H, at 450 eV, in a periodic amorphous cell of about 72 metal atoms, made self-consistent at the one k-point (¼, ¼, ¼). Each run begins with a rough one in PBEsol, which in a charged cell gives a BRMIX warning, as it starts from neutral atoms. Every run is a single point at a structure that r²SCAN relaxed in our DFT code, in a cell that a learned potential had quenched. A defect's structure is a minimum from a search about one site. It needn't be the lowest there, nor its charge the stable one. The cell has one defect for about 100 O, and a uniform background cancels any charge. Its O are matched to the perfect film's by the least movement, which also names any vacant site, and a distance from the defect is from the nearest of that site and its H. r²SCAN and LAK are meta-GGAs, and HSE06 is a screened hybrid. A shift is a core electron's binding energy, as XPS sees it, less its element's mean in the perfect cell. An initial-state shift has no hole, and is that of the depth of r²SCAN's 1s level, for the metals too. A shift with the hole comes from the cost in total energy of taking an electron from one atom's O 1s, In 3d, Ga 2p or Zn 2p shell and out of the cell, while the valence electrons relax, without spin, and the atoms and the other core electrons are held. That cost less the 1s level's depth is set against its mean over eight O, or two atoms of that metal, drawn at random from the perfect cell, and the difference is added to the initial-state shift. A defect's cell is aligned with the perfect one on the levels of the half of the atoms that lie furthest from the defect. The atoms described are any hydroxyl's O, the nearest metal to any H on metal and, where electrons are trapped, the nearby metal or pair of metals whose spheres gain most s electrons in r²SCAN. Beside an H, those must also match the metals that hold the electrons in our DFT code. If that leaves no O or no metal, the most changed one is added, which is that within 4 Å whose 1s level the defect moves most, up or down. In, Ga and Zn count as bonded to O within 2.65, 2.35 and 2.5 Å, and to H within 2.45, 2.2 and 2.25, and H to O within 1.3.", "film's_making": "The film is modelled by 8 cubic, periodic and stoichiometric cells of 168 atoms, with no surface and no hydrogen of their own. A learned potential cooled each from a melt, at 10 K/ps from 1,900 to 700 K, in a swollen box that it then released, which left it less dense, with wider voids. r²SCAN relaxed the cells to zero pressure, though a cube keeps a shear stress of about 1 GPa, and aged them: it put a vacancy (neutral, and +2) or a proton at each O, or a hydride beside each metal atom, relaxed, undid that and relaxed again, and kept any form that was over 0.04 eV lower with no O–O or metal–metal bond. A wider search can still find lower ones. A sputtered or ALD film isn't made so, and its structure may differ.", "known_errors": "An initial-state shift can have the wrong sign beside a defect: in our first 450 or so defects, r²SCAN's hole added 0.4 to 1.0 eV at a hydroxyl, and took 0.3 to 1.0 eV from a metal with trapped electrons, 0.2 ± 0.1 from a hydride's metal and 0.1 ± 0.2 from an O beside a vacancy. Beside a charged defect that was alone, with no free carriers, the shifts would be roughly 0.2 eV higher for each positive charge and lower for each negative one, which can be 100% of them, and that isn't added. The few drawn atoms leave the zero of the shifts with a hole unsure by about 0.04 eV, or 8% of a shift of 0.5 eV. In five defects' cells, a cutoff of 600 eV or four k-points moved r²SCAN's shifts by at most 0.01 eV, or 2% of their mean size. Between gases, such shifts were within about 5% of those of PySCF with all electrons, though each metal had only two or three gases. No larger cell was tried, and no second code has repeated a film.", "lab_check": "Against hydroxyls' measured O 1s shifts in eight crystalline hydroxides and oxyhydroxides, r²SCAN's were 14% (0.16 eV) off on average, mostly too small, which passes our bar of 25%. LAK's and HSE06's were 12% off. In amorphous InGaZnO₄, ZnGa₂O₄ and ZnAl₂O₄, seven separations of O 1s from a metal's line, less the same in that metal's own oxide, were 92% (0.23 eV) off in r²SCAN, which misses that bar, though the sources themselves scatter by 0.1 to 0.3 eV. The shifts of metal–metal bonds in GaSe and InSe had the right sign and were 33% too small, but are too few for a test. No shift at a vacancy or a hydride was checked.", "series": "XPS shifts: added H atoms in amorphous InGaZnO₄ of low density (5.53 g/cm³)", "cell": {"name": "cell 8, site 88", "atoms_with_no_defect": "In24 Ga24 Zn24 O96", "side_Å": 13.19, "film's_density_g/cm³": 5.53}, "charge": "−1", "hydrogen_is": "H on metal", "atoms_within_4_Å_of_the_defect_or_described_below,_by_their_numbers_in_this_cell,_xyz_in_Å": "H 168: 0.00 0.00 0.00; In 9: -1.39 1.16 -0.03; In 18: 1.03 -1.12 -1.39; O 145: 1.31 0.73 -2.20; O 77: -2.02 0.36 1.81; O 89: -0.90 -0.98 -2.40; O 122: 1.78 1.59 1.60; O 157: 2.49 -1.52 0.17; Zn 65: -0.18 -0.77 2.83; O 140: -0.46 -2.40 1.93; O 88: -3.10 0.14 -0.82; O 156: -1.43 2.22 -1.98; O 106: -0.94 3.17 0.47; O 125: 0.73 -3.20 -0.81; In 17: -0.44 0.87 -3.31; In 8: 3.05 -0.08 1.61; Ga 38: -2.67 -1.20 -2.01; In 5: 1.38 -3.15 1.36; O 120: 1.85 -1.19 2.99", "about_this_form": ["This form came from a search for H on metal, which usually isn't the lowest at this charge: in r²SCAN a hydroxyl beside a metal–metal bond is often lower."], "atoms": [{"line": "O 1s of atom 145", "is": "the most changed O within 4 Å", "neighbours_(and_how_many_O_each_metal_has)": "In at 2.03 Å (6 O), In at 2.04 Å (5 O), In at 2.07 Å (5 O)", "from_the_defect_Å": 2.66, "in_the_perfect_film": "In at 2.03 Å (5 O), In at 2.06 Å (6 O), In at 2.09 Å (5 O)", "moved_from_there_Å": 0.22, "initial-state_shift_in_r²SCAN_eV": -0.83, "of_which_the_change_from_the_perfect_film_eV": -0.32, "shift_with_the_hole_eV": {"r²SCAN": -0.94, "LAK": -0.97, "HSE06": -0.96}}, {"line": "In 3d of atom 9", "is": "the nearest metal to an H on metal", "neighbours": "O at 2.10, 2.12, 2.14 and 2.23 Å; H at 1.81 Å; nearest metal Ga at 3.16 Å", "from_the_defect_Å": 1.81, "in_the_perfect_film": "O at 2.06, 2.07, 2.10, 2.14 and 2.36 Å; nearest metal Ga at 3.03 Å", "moved_from_there_Å": 0.97, "initial-state_shift_in_r²SCAN_eV": 0.08, "of_which_the_change_from_the_perfect_film_eV": -0.31, "shift_with_the_hole_eV": {"r²SCAN": -0.09, "LAK": -0.1, "HSE06": -0.09}}], "other_atoms_within_4_Å": {"columns": "the atom (and its neighbours), its distance from the defect in Å, its initial-state shift in r²SCAN, and the change in that from the perfect film, in eV", "rows": ["In 18 (5 O and 1 H, was 5 O) 2.06 -0.42 -0.18", "O 77 (In2Zn2, was In2Zn) 2.74 -0.35 -0.28", "O 89 (In2Ga) 2.74 -0.49 -0.25", "O 122 (In2Zn) 2.87 -0.32 -0.07", "O 157 (In3Zn) 2.92 0.27 -0.13", "Zn 65 (4 O, was 3 O) 2.94 0.17 -0.19", "O 140 (InZn2) 3.11 -0.53 -0.14", "O 88 (InGa2) 3.21 -0.05 -0.11", "O 156 (In2Ga2) 3.30 0.11 -0.21", "O 106 (InGaZn) 3.34 -0.29 -0.20", "O 125 (In3Ga) 3.38 0.14 -0.09", "In 17 (5 O) 3.45 -0.41 -0.12", "In 8 (5 O) 3.46 -0.11 -0.04", "Ga 38 (4 O) 3.55 -0.44 -0.07", "In 5 (6 O) 3.70 0.34 -0.03", "O 120 (In3Zn) 3.71 -0.45 -0.09"]}, "initial-state_shifts_in_r²SCAN_of_the_cell's_96_O": {"mean_change_from_the_perfect_film_of_the_11_within_4_Å_eV": -0.17, "greatest_eV": {"here": 0.87, "at_the_same_sites_in_the_perfect_film": 1.15}, "number_over_+0.8_eV": {"here": 1, "at_the_same_sites_in_the_perfect_film": 2}}, "rough_addition_to_the_shifts_beside_the_defect_if_it_were_alone,_with_no_background_or_free_carriers,_as_a_point_charge_in_the_film's_calculated_static_permittivity_eV": -0.23, "mean_seconds_for_one_hole_on_16_vCPUs,_with_the_last_two_starting_from_r²SCAN's_orbitals": {"the start in PBEsol": 316, "r²SCAN": 628, "LAK": 657, "HSE06": 3007}, "run_times": ["r²SCAN ground state, with core levels and field gradients, in VASP, 2 runs (168 to 169 atoms): 661 to 925 s each on 16 vCPUs (AMD EPYC).", "single points with a core hole in r²SCAN, then LAK, then HSE06, in VASP, 2 runs (169 atoms): 3,935 to 5,284 s each on 16 vCPUs (AMD EPYC).", "LAK ground state, with core levels and field gradients, in VASP (169 atoms): 887 s on 16 vCPUs (AMD EPYC).", "HSE06 ground state, with core levels and field gradients, in VASP (169 atoms): 3,339 s on 16 vCPUs (Intel Xeon)."]}